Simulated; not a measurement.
{"formula": "Rb2TaBr4F2", "space_group": "C2/m", "property": "magnetic ordering temperature, exchange couplings and magnons", "method": {"name": "r²SCAN+rVV10 fit to collinear orders' energies, with a classical Monte Carlo", "program": "The DFT code and UppASD 6.0.2", "known_error": "On insulators in our tests, it came within a quarter of the measured ordering temperature for 8 of 17, and was mostly too high."}, "notes": ["The couplings are from the energies of collinear orders, with the relaxed crystal held. 16 runs were made, in cells of up to 36 atoms. The k-meshes have 12 to 24 points.", "The magnons are from linear spin-wave theory without anisotropy.", "The Curie–Weiss temperature is much rougher than an ordering temperature, and can have the wrong sign where couplings compete.", "A coupling's neighbours are the number of such pairs that an atom of its first site has, on average.", "With the same couplings, quantum spins S would have mean-field and Curie–Weiss temperatures (S + 1)/S times as large as these classical ones.", "The values leave out spin–orbit coupling.", "The remaining notes are on the crystal's structure and ground state.", "Without a U, the gap in r²SCAN+rVV10 of a compound with moments on an open d shell can be several times too narrow.", "The magnetic orders were compared without spin–orbit coupling, which is strong on Ta, and can change which is lowest.", "r²SCAN+rVV10 can choose the wrong magnetic order, or give one to a crystal that really has none."], "caution": "Some of these results are doubtful; see the notes after them.", "values": {"neel_temperature_K": 14, "mean_field_temperature_K": 25, "curie_weiss_temperature_K": -25, "model_keeps_the_order": true, "magnon_bandwidth_meV": 13, "fastest_magnon_speed_km_per_s": 11, "slowest_magnon_speed_km_per_s": 0.96, "mean_spins_with_what_they_induce_μB": {"Ta": 1.0}, "chief_couplings": [{"pair": "Ta–Ta", "distance_Å": 7.13, "neighbours": 2, "spins": "opposed", "J_meV": -0.04}, {"pair": "Ta–Ta", "distance_Å": 7.46, "neighbours": 4, "spins": "opposed", "J_meV": -1.63}]}, "structure": {"cell": {"a": 9.266, "b": 10.496, "c": 6.953, "beta": 130.28}, "sites": [["Rb", "4g", 0, 0.2116, 0], ["Ta", "2c", 0, 0, 0.5], ["Br", "4h", 0, 0.2483, 0.5], ["Br", "4i", 0.2893, 0, 0.9797], ["F", "4i", 0.1558, 0, 0.4098]], "relaxed_in": "r²SCAN+rVV10", "starting_structure": "a calculated one, made by putting other elements into a structure from the Materials Project or the Crystallography Open Database and relaxing it with the learned potential PET-OMat"}, "ground_state": {"method": "r²SCAN+rVV10", "program": "dft", "energy_above_hull_meV_per_atom": 16, "magnetic_order": "antiferromagnetic"}, "notes_on_the_results": {"notes": ["They are fitted to E = −Σ J e·e over pairs of unit vectors, so a positive J favours parallel spins. There are 5 couplings, out to 9.3 Å, which take in those of longer bonds. Of the couplings, 3 are too small to tell from none, and taken as none. The fit misses the energies by 0.02 meV per spin, where those energies span 6.6 meV per spin.", "All of one atom's couplings add up to: Ta +6.59 meV. In such a sum each counts as positive where it favours this order. In the model, parallel spins lie 6.6 meV per spin above this order, with the structure held.", "In the model this order is stable against every small turn, so no spiral, canting or other order lies lower.", "In one direction its order has next to no stiffness, since its layers or chains are hardly coupled or since couplings cancel, and a lone layer or chain of such spins never quite orders. So the Monte Carlo's figure is only an estimate: the temperature at which the order spreads across the finite sample that was simulated, or across one of its layers. Whether and where the real crystal orders would depend on its anisotropy and on quantum fluctuations, which are left out."]}, "run_times": {"this_property": ["r²SCAN+rVV10 single point, 16 runs (spin-polarised): from 4 s (18 atoms, 24 k-points) to 26 s (36 atoms, 12 k-points) on 16 vCPUs, summing to 3.1 min.", "UppASD, classical Heisenberg Monte Carlo temperature scan with the model's ground state and spin waves (2 spins and 6 couplings per cell, supercells of some thousands of spins): 26 s on 16 vCPUs (AMD EPYC).", "Together these used 57 vCPU-minutes."]}}